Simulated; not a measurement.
{"formula": "EuV2PoO8", "space_group": "I-4m2", "property": "magnetic ground state among collinear orders", "method": {"name": "r²SCAN", "program": "dft", "known_error": "On compounds whose moments are Eu's in our tests, it told rightly whether a magnet has a net moment or is an antiferromagnet in 40 of 65, gave a net moment to 25 of the 51 antiferromagnets, and gave moments to all 6 that have no magnetic order."}, "notes": ["The moments are spins alone, and a site's is that within a sphere whose radius is about 0.4 of its atom's shortest bond.", "A label such as V1 counts that element's sites, in the structure's order.", "The values with spin–orbit coupling rest on a further run, with no atom moved and the spins started along c. All the others leave it out.", "One compound that might be among its lowest competing phases, V₂Po₄O₉ (structure by analogy, space group Pnma, with 120 atoms in its primitive cell), went uncalculated, so the energy above the hull may be too low.", "Nearly all the compounds of Po from which the hull is built are copies of like elements' compounds, so a missing competing phase is likelier than usual.", "r²SCAN puts Eu's filled 4f levels too high, which narrows the gap of a compound of divalent Eu or closes it, and its volume can be 5% too small. It also binds trivalent Eu too weakly, by about 0.6 eV for each Eu atom beyond its usual error, in our test against measurement.", "Beside the open 4f shell of trivalent Ce, Eu or Yb, the gap in r²SCAN usually opens at the 4f levels, and was 4 to 8 times too narrow in our tests on five oxides.", "With spin–orbit coupling a gap in r²SCAN is usually too narrow, so it needn't be nearer the real one than the gap without."], "caution": "Some of these results are doubtful; see the notes after them.", "values": {"magnetic_order": "ferromagnetic", "kind_of_order_is_decided_in_this_method": true, "net_moment_μB_per_formula_unit": 7.0, "magnetisation_T": 0.49, "site_moments_μB": {"Eu": 6.38, "V1": 0.14, "V2": 0.18}, "with_spin_orbit": {"sizes_of_spin_moments_μB": {"Eu": 6.3, "V": 0.08}, "net_spin_moment_μB_per_formula_unit": 6.67}, "without_it_on_the_same_k_points": {"sizes_of_spin_moments_μB": {"Eu": 6.38, "V": 0.16}, "net_spin_moment_μB_per_formula_unit": 7.0}, "list_of_orders": [{"order": "parallel spins", "energy_meV_per_magnetic_atom": 0}, {"order": "spins opposed in 1/4 of the Eu–Eu pairs at 6.03 Å, none at 6.35 Å and half at 7.25 Å", "energy_meV_per_magnetic_atom": 8.5}, {"order": "spins opposed in all of the Eu–Eu pairs at 6.03 Å, none at 6.35 Å and none at 7.25 Å", "energy_meV_per_magnetic_atom": 16.6}, {"order": "spins opposed in half of the Eu–Eu pairs at 6.03 Å, none at 6.35 Å and all at 7.25 Å", "energy_meV_per_magnetic_atom": 17.4}]}, "structure": {"cell": {"a": 7.253, "c": 6.347}, "sites": [["Eu", "2a", 0, 0, 0], ["V", "2b", 0, 0, 0.5], ["V", "2c", 0, 0.5, 0.25], ["Po", "2d", 0, 0.5, 0.75], ["O", "8i", 0.1882, 0, 0.3337], ["O", "8i", 0.3234, 0, 0.9312]], "relaxed_in": "r²SCAN", "starting_structure": "a guess, made by putting other elements into another crystal's structure, with its cell estimated from like compounds, by learned potentials and a fit to DFT's volumes"}, "ground_state": {"method": "r²SCAN", "program": "dft", "energy_above_hull_meV_per_atom": 11}, "notes_on_the_results": {"notes": ["By their coarse meshes of k-points, the list's energies can be several meV off.", "Its Eu has a moment of about 6 μB, which marks it as trivalent, or nearly so. The real trivalent ion has no moment in its ground state, since its orbital moment, which is left out here, cancels its spin. r²SCAN also puts its one empty majority-spin 4f level at or just above the Fermi level, which closes any real gap or makes it far too narrow.", "This is the lowest state found from six collinear starts. The list's distances and energies, per Eu, are from rougher runs with fewer k-points, on the structure relaxed from parallel spins. With the two compared states relaxed and with the full k-points, the best other state of short period (spins opposed in all of the pairs at 6.03 Å, none at 6.35 Å and none at 7.25 Å) lies 15.5 meV per Eu higher. An order that turns over less often, as with two layers up and two down, or unevenly, as with one spin in four, lies closer to parallel spins, at +7.7 meV per Eu with the full k-points, but isn't counted as the best other state. The list leaves out further states, from +22 up."]}}